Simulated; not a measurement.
{"formula": "Rb2KRuO4", "space_group": "C2", "property": "band gap", "method": {"name": "HSE06, without phonons or spin–orbit coupling", "program": "dft", "known_error": "In our one test on a magnet of a 4d or 5d metal HSE06's gap was about 2 eV wider than the measured one, and in 44 magnetic insulators of 3d metals it missed by 0.7 eV on average."}, "notes": ["Whether the gap is direct is judged in the zone of the magnetic cell, which is twice as large as the crystal's primitive cell and folds its bands.", "An atomic sphere holds only a third to three quarters of a 4d or 5d ion's spin.", "The remaining notes are on the crystal's structure and ground state.", "r²SCAN can choose the wrong magnetic order, or give one to a crystal that really has none."], "caution": "The crystal's structure or ground state is in some doubt; see the notes after the results.", "structure": {"cell": {"a": 8.476, "b": 7.31, "c": 6.652, "beta": 129.41}, "sites": [["Rb", "2a", 0, 0, 0], ["Rb", "2b", 0, 0.7882, 0.5], ["K", "2a", 0, 0.5006, 0], ["Ru", "2b", 0, 0.3059, 0.5], ["O", "4c", 0.173, 0.2078, 0.8273], ["O", "4c", 0.176, 0.4357, 0.4839]], "relaxed_in": "r²SCAN", "starting_structure": "a calculated one from the Alexandria database"}, "values": {"band_gap_eV": 2.18, "gap_type": "indirect", "least_direct_gap_eV": 2.23, "sizes_of_the_largest_moments_within_atomic_spheres_μB": {"Ru": 0.49}}, "ground_state": {"method": "r²SCAN", "program": "dft", "energy_above_hull_meV_per_atom": 45, "band_gap_eV": 0.82, "magnetic_order": "antiferromagnetic"}, "notes_on_the_results": {"notes": ["The remaining notes are on the crystal's structure and ground state.", "The crystal's relaxation began in space group I-4 with 8 atoms in the primitive cell, and didn't keep that symmetry.", "The ground state leaves out spin–orbit coupling, which is strong on Ru, and can change or remove the moments, and with them the order and any gap."]}, "run_times": {"this_property": ["HSE06 single point with band energies (16 atoms, 30 k-points, bands at 6 k-points, spin-polarised): 28 s on 16 vCPUs (AMD EPYC)."]}}